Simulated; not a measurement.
{"formula": "Zn2In2O5", "space_group": "R3m", "property": "surface energy and band edges", "of": {"face": "(0 1 -1 14)", "terminations": ["O, with In at 0.20 Å, O at 0.40 Å and ZnO at 0.63 Å beneath it as cut", "ZnO, with InO at 0.18 Å, ZnO at 0.38 Å and O at 0.61 Å beneath it as cut"]}, "method": {"name": "r²SCAN on a slab, with HSE06 for the band edges that are marked so", "program": "dft", "known_error": "We haven't tested such a face's values against measurement."}, "notes": ["The slab's two sides differ, so its energy and stress are their means, and any pair of numbers is in the order of the terminations.", "The slab is bare and stoichiometric. A learned potential (PET-OMat) chose its cut and starting positions, from which r²SCAN relaxed it, with its middle held. A reconstruction may have been missed.", "The remaining notes are on the crystal's structure and ground state.", "The gap of an oxide of Zn, Cd, In or tetravalent Sn in r²SCAN is often half the real one."], "caution": "Some of these results are doubtful; see the notes after them.", "values": {"mean_surface_energy_J_per_m2": 0.98, "ionisation_energy_eV": null, "electron_affinity_eV": null, "mean_tensile_surface_stress_averaged_over_directions_N_per_m": 1.9, "outer_atoms_move_out_from_slab_middle_A": [{"O": 0.08}, {"O": -0.13, "Zn": -0.56}]}, "structure": {"cell": {"a": 3.433, "c": 34.108}, "sites": [["Zn", "3a", 0, 0, 0], ["Zn", "3a", 0, 0, 0.1592], ["In", "3a", 0, 0, 0.4132], ["In", "3a", 0, 0, 0.5793], ["O", "3a", 0, 0, 0.0805], ["O", "3a", 0, 0, 0.2165], ["O", "3a", 0, 0, 0.3495], ["O", "3a", 0, 0, 0.4772], ["O", "3a", 0, 0, 0.9429]], "relaxed_in": "r²SCAN", "starting_structure": "a calculated one from the Alexandria database", "slab": {"atoms": 81, "thickness_A": 17.0, "surface_cell": {"a": 3.43, "b": 17.94, "gamma": 90.0}}}, "ground_state": {"method": "r²SCAN", "program": "dft", "energy_above_hull_meV_per_atom": 94, "magnetic_order": "none"}, "notes_on_the_results": {"notes": ["Once relaxed, the slab seems to have an electric field inside, which tilts its levels from one face to the other. So its levels are unreliable, and aren't given as values.", "Relaxing forms new In–O bonds of 2.16 Å in place of severed ones.", "It moves O atoms by up to 1.7 Å, so the values are of a face that has rearranged, and may no longer end as it was cut.", "The slab has a gap of at most 0.2 eV, because its faces have states of their own or charge passes between them. Moments or a larger reconstruction could widen the gap and lower the energy.", "The cut breaks 8.1 In–O (1.98 to 2.23 Å) and 6.5 Zn–O (1.95 to 2.06 Å) bonds per nm², besides 3.2 Zn–O (2.68 to 2.75 Å) contacts, for the two new faces together."]}, "run_times": {"this_property": ["The learned potential PET-OMat, first guess at the structure, which DFT may not use (9 atoms): 11 s on 4 vCPUs (AMD EPYC).", "The learned potential PET-OMat, screening and relaxations of candidate slabs, 5 runs (at most 128 atoms): from 41 s (1 face) to 8.2 min (13 faces) on 16 vCPUs (AMD EPYC), summing to 14 min.", "r²SCAN relaxation in a fixed cell, 5 runs (cell with vacuum): from 32 s (54 atoms, 6 k-points, 5 steps) to 3.6 min (81 atoms, 33 k-points, 3 steps) on 16 vCPUs (Intel Xeon), summing to 9.0 min.", "r²SCAN single point, 17 runs: from 14 s (18 atoms, 256 k-points, cell with vacuum) to 6.4 min (108 atoms, 40 k-points, cell with vacuum) on 16 vCPUs, summing to 32 min.", "r²SCAN single point, 9 runs: from 11 s (9 atoms, 108 k-points) to 97 s (9 atoms, 1,536 k-points) on 4 vCPUs (Intel Xeon), summing to 4.0 min.", "r²SCAN single point with band energies, 2 runs (81 atoms, cell with vacuum): 2.5 min (8 k-points, bands at 22 k-points) and 3.1 min (64 k-points, bands at 29 k-points) on 16 vCPUs.", "r²SCAN single point with band energies, 2 runs (9 atoms, bands at 1 k-point): 7 s (100 k-points) and 9 s (128 k-points) on 4 vCPUs (Intel Xeon).", "HSE06 single point with band energies (9 atoms, 128 k-points, bands at 1 k-point): 21 s on 16 vCPUs (Intel Xeon).", "HSE06 single point, 2 runs (54 atoms, cell with vacuum): 2.5 min (6 k-points) and 7.6 min (12 k-points) on 16 vCPUs (Intel Xeon).", "Together these used 19 vCPU-hours.", "These runs were for 6 cuts of its faces together."]}}